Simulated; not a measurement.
{"formula": "Lu2Mo3O12", "space_group": "Pbcn", "property": "spin–orbit splittings at the band edges", "method": {"name": "r²SCAN with spin–orbit coupling", "program": "dft", "known_error": "In our tests on 11 semiconductors with no atom heavier than tellurium, r²SCAN's split-off energies were typically 5% under the measured ones (in Carrier and Wei, arXiv:cond-mat/0403409), while its gaps are usually too narrow, and its spin splittings have had only one test against measurement (Sakano et al., arXiv:1205.3005)."}, "notes": ["The bands, and so the gap, were made self-consistent with spin–orbit coupling, with no atom moved.", "The crystal has an inversion, which with time reversal keeps every level twofold, so no band's spins are split.", "r²SCAN puts lutetium's filled 4f level too high, so it may form the valence top here or mix into it, where a real crystal's doesn't.", "Coordinates of k are in the reciprocal axes of the conventional cell.", "The remaining notes are on the crystal's structure and ground state.", "In a wide-gap oxide of Ti, V, Nb, Ta, Mo or W, the gap in r²SCAN is typically 0 to 15% below the measured edge of absorption, by our tests."], "structure": {"cell": {"a": 13.753, "b": 9.877, "c": 9.982}, "sites": [["Lu", "8d", 0.1183, 0.2492, 0.0338], ["Mo", "4c", 0, 0.974, 0.25], ["Mo", "8d", 0.1439, 0.3939, 0.383], ["O", "8d", 0.0312, 0.3221, 0.4268], ["O", "8d", 0.0602, 0.1286, 0.8682], ["O", "8d", 0.0858, 0.0778, 0.1684], ["O", "8d", 0.1399, 0.4298, 0.9102], ["O", "8d", 0.1668, 0.3616, 0.2122], ["O", "8d", 0.2364, 0.3216, 0.4826]], "relaxed_in": "r²SCAN", "starting_structure": "a calculated one from the Materials Project"}, "values": {"r²SCAN_gap_without_the_coupling_eV": 4.4, "r²SCAN_gap_with_the_coupling_eV": 4.23, "valence_top_at": "near k = (0, 0, 0.17)", "conduction_bottom_at": "zone-boundary point k = (0, 0.5, 0)", "valence_spin_splitting_meV": 0, "valence_spin_splitting_coefficient_α_eV_Å": 0, "conduction_spin_splitting_meV": 0, "conduction_spin_splitting_coefficient_α_eV_Å": 0}, "ground_state": {"method": "r²SCAN", "program": "dft", "energy_above_hull_meV_per_atom": 0, "magnetic_order": "none"}, "notes_on_the_results": {"notes": ["Without the coupling, neither edge is a threefold level that lies clear of the other bands, so no split-off energy is given."]}, "run_times": {"this_property": ["r²SCAN+SOC single point with band energies (68 atoms, 8 k-points, with a search for the band edges over many further k-points): 94 s on 16 vCPUs (AMD EPYC)."]}}